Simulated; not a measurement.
{"formula": "C7H12Cl3CuNO", "space_group": "P-1", "property": "effective masses", "method": {"name": "r²SCAN+rVV10 without spin–orbit coupling or phonons, as the bare bands' conductivity masses, averaged over each edge's carriers at 300 K", "program": "The DFT code and BoltzTraP2 26.3.1"}, "notes": ["A carrier's mass is the harmonic mean over directions.", "The distance to the next band is the least at one k-point, among the states within 0.1 eV of the edge.", "The moments are held in their order, which a real crystal may have lost at 300 K. Another order, even of nearly the same energy, can halve or double a heavy mass.", "Values are capped at 50 mₑ. A heavier mass is only rough, and the interpolation's noise can make it far too light.", "The remaining notes are on the crystal's structure and ground state.", "r²SCAN binds monovalent Cu in oxides too weakly against divalent Cu and the metal, by about 0.1 eV for each Cu atom in our test against measurement. So it makes Cu₂O unstable against CuO and Cu, though the real one is stable. r²SCAN binds monovalent Cu in halides too weakly against divalent Cu and the metal, by 0.3 to 0.5 eV for each Cu atom in our tests against measurement. So it makes the real CuCl, CuBr and CuI unstable, and halides with less Cu too stable.", "Without a U, the gap in r²SCAN+rVV10 of a compound with moments on an open d shell can be several times too narrow.", "r²SCAN+rVV10 can choose the wrong magnetic order, or give one to a crystal that really has none."], "caution": "Some of these results are doubtful; see the notes after them.", "structure": {"cell": {"a": 8.521, "b": 8.73, "c": 8.755, "alpha": 60.28, "beta": 87.5, "gamma": 74.07}, "sites": [["N", "2i", 0.2244, 0.4269, 0.388], ["H", "2i", 0.0019, 0.9373, 0.1481], ["H", "2i", 0.0591, 0.7262, 0.6561], ["H", "2i", 0.0893, 0.9633, 0.7238], ["H", "2i", 0.0979, 0.8591, 0.3593], ["H", "2i", 0.0992, 0.328, 0.2054], ["H", "2i", 0.13, 0.1041, 0.392], ["H", "2i", 0.1633, 0.2335, 0.8728], ["H", "2i", 0.2454, 0.4765, 0.2571], ["H", "2i", 0.3218, 0.4618, 0.7307], ["H", "2i", 0.3568, 0.5833, 0.4062], ["H", "2i", 0.433, 0.0111, 0.1571], ["H", "2i", 0.4369, 0.0043, 0.3403], ["Cu", "2i", 0.4237, 0.7546, 0.873], ["C", "2i", 0.0204, 0.0923, 0.7182], ["C", "2i", 0.0734, 0.2512, 0.3416], ["C", "2i", 0.1141, 0.2304, 0.6368], ["C", "2i", 0.1382, 0.3038, 0.4576], ["C", "2i", 0.1807, 0.289, 0.7337], ["C", "2i", 0.27, 0.4158, 0.656], ["C", "2i", 0.2909, 0.4836, 0.4801], ["O", "2i", 0.4305, 0.0859, 0.212], ["Cl", "2i", 0.2891, 0.5382, 0.9879], ["Cl", "2i", 0.359, 0.8338, 0.083], ["Cl", "2i", 0.3871, 0.802, 0.5945]], "relaxed_in": "r²SCAN+rVV10", "starting_structure": "a measured one from the Crystallography Open Database"}, "values": {"electron_mass_mₑ": 23, "electron_masses_by_direction_mₑ": {"along c": 7.8, "at 3° from the normal to the ac plane": "over 50", "at 4° from a": "over 50"}, "electron_density_of_states_mass_mₑ": 14, "effective_density_of_conduction_states_at_300_K_per_cm3": 1.3e+21, "distance_to_the_next_conduction_band_of_its_spin_eV": 0.0, "hole_mass_mₑ": 7.8, "hole_masses_by_direction_mₑ": {"along c": 2.6, "at 16° from the normal to the ac plane": "over 50", "normal to the bc plane": "over 50"}, "hole_density_of_states_mass_mₑ": 8.3, "effective_density_of_valence_states_at_300_K_per_cm3": 6e+20, "distance_to_the_next_valence_band_of_its_spin_eV": 0.01}, "ground_state": {"method": "r²SCAN+rVV10", "program": "dft", "energy_above_hull_meV_per_atom": 101, "magnetic_order": "antiferromagnetic"}, "notes_on_the_results": {"notes": ["Electrons: 7.76 mₑ along c, 520 at 3° from the normal to the ac plane and 2000 at 4° from a, with a harmonic mean of 22.9. Their density-of-states mass, with all bands and valleys, is 14.1 mₑ. At the edge's own wavevector, the next band of its spin lies 0.01 eV higher. Among the states within 0.1 eV of the edge, that vertical distance falls to zero.", "Holes: 2.63 mₑ along c, 180 at 16° from the normal to the ac plane and 1200 normal to the bc plane, with a harmonic mean of 7.76. Their density-of-states mass, with all bands and valleys, is 8.27 mₑ. At the edge's own wavevector, the next band of its spin lies 0.05 eV lower. Among the states within 0.1 eV of the edge, that vertical distance falls to about 0.01 eV.", "The gap of these bands, 1.51 eV, is well under HSE06's, 3.37, but HSE06 can overstate the gaps of such compounds, so either may be the nearer.", "The magnetic cell is twice as large as the crystal's primitive cell. That folds the bands, so the next band can be the same one, brought from another wavevector."], "on_the_method": {"known_error": "We have no test on magnets or on crystals of molecules or on bands as narrow as its electrons' and holes', whose masses depend strongly on the functional, and whose real carriers often hop as small polarons."}}, "run_times": {"this_property": ["r²SCAN+rVV10 single point with band energies, 7 runs (100 atoms, 48 k-points, spin-polarised): from 58 s (bands at 1 k-point) to 4.0 min (bands at 160 k-points) on 16 vCPUs, summing to 21 min.", "BoltzTraP2, band interpolation and Boltzmann transport (100 atoms, 16 bands, 208 irreducible k-points): 5 s on 4 vCPUs (AMD EPYC).", "Together these used 5.5 vCPU-hours."]}}